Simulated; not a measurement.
{"material": "amorphous Si₁₃Se₆₈S₁₉", "family": "selector and phase-change alloys", "design": {"base": "Se", "second": "Si", "second_percent": 13, "third": "S", "third_percent": 19, "fourth": null, "fourth_percent": 0}, "nominal_atomic_percent": {"S": 19.0, "Se": 68.0, "Si": 13.0}, "method": "One cell of this glass, which learned potentials quenched from the melt and DFT then relaxed. One cell's values scatter about the glass's. The melts were cooled under a load, which was chosen to bring six trial glasses near their measured densities. So fast a quench leaves more disorder than a real glass has, and the composition may really crystallise or unmix. VASP then calculated the cells in r²SCAN+rVV10 at one k-point, without spin. A cell counts as relaxed if no force is over 0.15 eV/Å. A learned potential proposes how the ions follow a strain or a field, and directions in which it slides are pinned. That can leave one cell's modulus a fifth too high. The moduli are Voigt's averages, an upper bound. Neighbours are counted within 0.4 Å of the sum of their covalent radii but not across four-membered rings, and their means are over the atoms. The mean bond length averages each kind of bond's median. The formation energy is from the elements' crystals and molecules, whose runs had their own cutoff and k-meshes, with no correction. The electrons' responses are plain r²SCAN's. The spectrum is of independent electrons on a finer mesh, with the empty bands raised by HSE06's shift. Tauc's line is fitted where α is 100,000 to 400,000 per cm. The index is at 1550 nm, from that spectrum alone. The index leaves out the defects' absorption, below the Tauc gap or under 0.25 eV in r²SCAN. A nearly gapless cell's index can be a fifth from the others'.", "check_against_measurements": {"summary": "Against measurements on chalcogenide films and glasses, this method's mean error, and its root-mean-square error in a change, were: density 3% low and 4% (32 cases, and 1 with no value); Young's modulus 14% low and 20% (32 cases); index 7% high and 11% (18 cases); dielectric constant κ 4% high and 24% (8 cases, and 2 with no value); Tauc gap 22% low and 29% (27 cases). Over amorphous materials of all sorts, they were 1% high and 2% for 50 bond lengths, and 1% high and 13% for 53 coordination numbers. Between like materials the Tauc gap did no better than predicting no change. There were too few cases to judge dielectric constant κ. No formation energy or thermal conductivity was compared.", "properties": {"density": {"bar": "met", "least_change_taken_as_resolved": "10%"}, "Young's modulus": {"bar": "missed, with an error in a change of 20%, against a bar of 13% and 44% for predicting no change", "least_change_taken_as_resolved": "22%"}, "refractive index": {"bar": "missed, with an error in a change of 11%, against a bar of 3.5% and 22% for predicting no change", "least_change_taken_as_resolved": "13%"}, "mean bond length": {"bar": "missed, with an error in a change of 2.7% among films, against a bar of 2% and 22% for predicting no change", "least_change_taken_as_resolved": "4%"}, "mean coordination number": {"bar": "missed, with an error in a change of 13% (15% among films), against a bar of 10% and 69% for predicting no change", "least_change_taken_as_resolved": "17%"}}, "failed": {"Tauc gap, between like materials": "an error in a change of 29%, against a bar of 9% and 24% for predicting no change"}}, "atoms_in_the_cell": {"S": 19, "Se": 68, "Si": 13}, "density_g_per_cm3": 3.497, "youngs_modulus_gpa": 9.345, "mean_coordination": 2.26, "mean_bond_length_angstrom": 2.273, "formation_energy_ev_per_atom": -0.138, "bulk_modulus_gpa": 9.127, "shear_modulus_gpa": 3.515, "failures": [], "structure_from_the_learned_potential": {"cubic_cell_side_angstrom": 14.414, "positions_angstrom": {"S": [[6.604, 3.845, 3.586], [8.438, 13.587, 8.105], [4.409, 11.611, 2.988], [8.9, 8.239, 0.595], [1.158, 9.953, 3.317], [11.712, 3.646, 12.87], [9.535, 4.588, 10.181], [4.982, 12.925, 14.191], [13.033, 13.396, 10.456], [5.326, 6.885, 4.743], [11.419, 7.341, 8.738], [0.067, 0.325, 4.129], [1.221, 6.552, 12.584], [10.892, 3.083, 6.178], [1.757, 8.023, 7.354], [8.489, 5.244, 13.351], [10.376, 0.316, 12.503], [14.203, 1.837, 6.934], [7.371, 2.443, 11.349]], "Se": [[8.564, 0.11, 1.002], [12.997, 8.417, 1.136], [3.354, 7.268, 8.632], [3.406, 13.599, 2.637], [13.933, 9.734, 10.282], [3.538, 2.45, 5.686], [10.749, 10.831, 9.353], [0.607, 9.551, 1.211], [4.817, 5.726, 12.703], [11.599, 4.305, 9.411], [0.317, 3.68, 10.636], [8.948, 2.459, 0.557], [0.427, 5.985, 10.582], [1.777, 7.092, 5.322], [2.464, 0.121, 11.761], [8.11, 5.325, 6.465], [5.453, 2.41, 14.395], [12.45, 1.219, 0.847], [6.066, 3.479, 9.871], [3.629, 10.886, 8.961], [7.784, 11.469, 1.548], [7.689, 7.328, 7.597], [11.692, 13.984, 6.621], [11.889, 12.843, 2.438], [6.102, 1.132, 12.538], [5.938, 5.708, 10.604], [6.506, 12.513, 8.372], [2.821, 8.636, 3.898], [2.606, 3.173, 10.02], [13.164, 9.257, 6.623], [2.489, 4.137, 2.581], [7.3, 1.806, 5.854], [1.718, 3.495, 4.638], [13.867, 0.539, 13.481], [7.59, 8.298, 11.594], [11.143, 7.1, 12.329], [6.277, 5.361, 1.954], [13.136, 3.7, 3.51], [2.063, 2.105, 1.353], [5.855, 12.284, 6.119], [3.89, 11.069, 11.344], [13.816, 5.316, 6.963], [2.416, 0.965, 9.472], [3.189, 2.943, 13.929], [14.196, 13.025, 2.755], [9.173, 10.547, 6.007], [4.925, 9.054, 8.452], [1.917, 12.295, 11.569], [7.272, 0.243, 2.897], [8.116, 1.327, 8.03], [11.16, 6.514, 5.046], [11.974, 4.96, 1.886], [0.564, 12.633, 7.304], [12.119, 10.949, 3.946], [3.959, 13.615, 5.933], [11.955, 11.522, 13.032], [8.136, 10.49, 12.343], [3.223, 7.427, 12.462], [10.175, 9.777, 3.946], [8.951, 0.882, 4.457], [7.383, 9.102, 6.018], [5.353, 9.321, 0.277], [11.693, 1.946, 9.53], [4.655, 4.152, 6.865], [13.605, 6.148, 0.751], [2.849, 13.078, 0.402], [2.247, 11.94, 5.856], [6.923, 7.23, 3.228]], "Si": [[5.529, 11.403, 1.183], [7.574, 9.806, 0.02], [10.231, 5.005, 12.14], [12.265, 4.567, 5.436], [12.428, 11.362, 10.808], [13.899, 14.278, 6.124], [12.299, 9.283, 8.742], [10.83, 1.954, 13.826], [12.081, 1.71, 7.305], [12.397, 7.122, 6.841], [12.271, 13.706, 12.435], [9.019, 7.291, 13.091], [6.134, 5.008, 5.344]]}}, "structure_relaxed_by_dft": {"cubic_cell_side_angstrom": 14.443, "positions_angstrom": {"S": [[6.841, 3.9, 3.697], [8.464, 13.557, 8.233], [4.404, 11.617, 2.994], [8.96, 8.319, 0.569], [1.166, 10.02, 3.359], [11.748, 3.673, 12.864], [9.521, 4.6, 10.214], [4.973, 13.009, 14.264], [13.074, 13.42, 10.457], [5.349, 6.851, 4.877], [11.406, 7.354, 8.714], [0.068, 0.324, 4.132], [1.237, 6.571, 12.518], [10.895, 3.051, 6.182], [1.703, 8.0, 7.35], [8.484, 5.286, 13.373], [10.44, 0.316, 12.534], [14.225, 1.836, 6.942], [7.349, 2.439, 11.41]], "Se": [[8.561, 0.128, 0.975], [13.018, 8.45, 1.152], [3.344, 7.215, 8.559], [3.425, 13.616, 2.703], [13.95, 9.746, 10.252], [3.596, 2.424, 5.473], [10.764, 10.845, 9.349], [0.584, 9.625, 1.268], [4.819, 5.682, 12.563], [11.556, 4.327, 9.391], [0.416, 3.613, 10.72], [9.047, 2.481, 0.575], [0.426, 5.908, 10.554], [1.701, 7.113, 5.307], [2.534, 0.109, 11.741], [8.128, 5.317, 6.7], [5.369, 2.561, 14.422], [12.53, 1.245, 0.822], [6.068, 3.372, 9.85], [3.603, 10.888, 9.006], [7.827, 11.55, 1.506], [7.72, 7.375, 7.749], [11.743, 13.978, 6.65], [11.938, 12.893, 2.413], [6.056, 1.193, 12.655], [5.958, 5.63, 10.469], [6.536, 12.52, 8.553], [2.799, 8.645, 3.918], [2.714, 3.14, 10.088], [13.167, 9.24, 6.597], [2.412, 4.417, 2.618], [7.261, 1.698, 5.914], [1.727, 3.551, 4.638], [13.944, 0.515, 13.5], [7.579, 8.322, 11.638], [11.159, 7.109, 12.335], [6.402, 5.401, 2.072], [13.072, 3.648, 3.473], [1.943, 2.443, 1.32], [5.907, 12.243, 6.286], [3.85, 11.078, 11.391], [13.804, 5.299, 6.941], [2.544, 0.949, 9.448], [3.091, 3.1, 13.888], [14.238, 13.048, 2.735], [9.262, 10.539, 5.982], [4.877, 9.045, 8.458], [1.895, 12.323, 11.676], [7.173, 0.277, 2.792], [8.181, 1.279, 8.054], [11.145, 6.494, 5.016], [11.979, 4.963, 1.847], [0.595, 12.648, 7.298], [12.143, 10.955, 3.906], [4.07, 13.636, 6.045], [11.997, 11.54, 13.031], [8.085, 10.534, 12.34], [3.254, 7.416, 12.327], [10.207, 9.759, 3.903], [8.838, 0.659, 4.477], [7.43, 9.151, 6.183], [5.372, 9.362, 0.321], [11.722, 1.973, 9.529], [4.691, 3.977, 6.854], [13.576, 6.185, 0.713], [2.843, 13.18, 0.472], [2.305, 12.04, 5.833], [6.931, 7.273, 3.354]], "Si": [[5.549, 11.469, 1.195], [7.59, 9.859, 0.01], [10.231, 5.012, 12.173], [12.247, 4.539, 5.416], [12.455, 11.385, 10.798], [13.946, 14.303, 6.133], [12.303, 9.289, 8.721], [10.901, 1.969, 13.833], [12.107, 1.702, 7.299], [12.38, 7.108, 6.819], [12.334, 13.732, 12.444], [9.039, 7.329, 13.119], [6.213, 4.988, 5.453]]}}, "run_times": ["melt and quench on a learned NEP in LAMMPS, and an anneal on PET-MAD-S 1.6, 6 runs (100 atoms): 1,001 to 1,300 s each on 4 vCPUs (AMD EPYC).", "r²SCAN+rVV10 relaxation in VASP, 6 runs (100 atoms): 644 to 3,595 s each on 16 vCPUs (AMD EPYC, Intel Xeon).", "r²SCAN response to a field in VASP, 4 runs (100 atoms): 1,930 to 2,475 s each on 16 vCPUs (AMD EPYC).", "r²SCAN+rVV10 force constants in VASP, 4 runs (100 atoms): 571 to 1,248 s each on 16 vCPUs (AMD EPYC, Intel Xeon).", "r²SCAN+rVV10 elastic constants in VASP, 6 runs (100 atoms): 1,049 to 1,525 s each on 16 vCPUs (AMD EPYC).", "HSE06 levels in VASP, 4 runs (100 atoms): 185 to 343 s each on 16 vCPUs (AMD EPYC).", "r²SCAN optical spectrum in VASP, 4 runs (100 atoms): 672 to 1,156 s each on 16 vCPUs (AMD EPYC)."]}